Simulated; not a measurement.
{"formula": "Na2LiGaBr4", "space_group": "Imma", "property": "refractive index and optical absorption", "method": {"name": "r²SCAN+rVV10 by independent particles, moved to HSE06's gap, without excitons, local fields, phonons or spin–orbit coupling", "program": "dft", "known_error": "In our tests on 54 crystals with direct gaps over 1.2 eV, it missed the refractive index measured below the gap by 3% on average, while Abbe numbers were about a quarter too high, and absorption near the edge was often only half the measured."}, "notes": ["The onsets share the error of HSE06's gap. In our tests on 31 oxides and halides of Zn, Cd, Ga, In, Ge, Sn or Sb, HSE06's gap was nearly always narrower than the measured one, by 0.55 eV on average.", "Coordinates of k are in the reciprocal axes of the conventional cell.", "The remaining notes are on the crystal's structure and ground state.", "The gap of a halide in r²SCAN+rVV10 is typically 25 to 35% too narrow, by our tests."], "structure": {"cell": {"a": 8.331, "b": 8.389, "c": 11.821}, "sites": [["Na", "4a", 0, 0, 0], ["Na", "4c", 0.25, 0.25, 0.25], ["Li", "4b", 0, 0, 0.5], ["Ga", "4d", 0.25, 0.25, 0.75], ["Br", "8h", 0, 0.0123, 0.2583], ["Br", "8i", 0.2389, 0.25, 0.4944]], "relaxed_in": "r²SCAN+rVV10", "starting_structure": "a calculated one from the Alexandria database"}, "values": {"refractive_index_at_long_wavelengths": 1.92, "electronic_permittivity": 3.67, "refractive_index_at_589_nm": 1.98, "refractive_index_at_589_nm_by_polarisation": {"along a": 1.97, "along b": 1.99, "along c": 1.98}, "birefringence_at_long_wavelengths": 0.015, "birefringence_at_589_nm": 0.019, "abbe_number": 20, "onset_of_direct_absorption_at_1_per_μm_eV": 3.93, "onset_above_band_gap_eV": 0.11, "onset_of_direct_absorption_at_10_per_μm_eV": 4.46, "direct_absorption_at_589_nm_per_μm": 0, "efficiency_of_an_ideal_solar_cell_0.5_μm_thick_by_direct_absorption_percent": 0.1}, "ground_state": {"method": "r²SCAN+rVV10", "program": "dft", "energy_above_hull_meV_per_atom": 87, "magnetic_order": "none"}, "notes_on_the_results": {"notes": ["Every transition is moved up by 0.45 eV, which makes the least direct gap 3.91 eV, as in HSE06. The band gap in HSE06 is 3.82 eV, and without phonons nothing is absorbed between the two.", "The transition across r²SCAN+rVV10's least direct gap, at the zone-boundary point k = (0, 0.5, 0.5), is allowed: its Kane energy 2|p|²/m is 1.60 eV, as a mean over polarisations (0.00 along a, 3.4 along b and 1.4 along c).", "Some polarisation reaches 1 per μm at 3.91 eV, and at 4.36 eV all of them do, a spread of 0.45 eV. By axis, it is first reached at 4.36 eV along a, 3.91 eV along b and 3.93 eV along c.", "Up to 11 eV, the mean ε₂, smoothed by 0.1 eV, has peaks of 2.4 at 4.7 eV, 3.6 at 5.2 eV, 4.6 at 6.9 eV and 5.4 at 9.3 eV."]}, "run_times": {"this_property": ["HSE06 single point with band energies (16 atoms, 16 k-points, bands at 6 k-points): 28 s on 16 vCPUs (Intel Xeon).", "r²SCAN+rVV10 single point with independent-particle optics (16 atoms, 48 k-points, 137 bands, k·p interpolation between the k-points): 1.9 min on 4 vCPUs (Intel Xeon).", "r²SCAN+rVV10 single point with independent-particle optics (16 atoms, 48 k-points, 1 k-point for the optics, 33 empty bands): 48 s on 4 vCPUs (Intel Xeon).", "Together these used 18 vCPU-minutes."]}}